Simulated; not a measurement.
{"formula": "MgBr2", "space_group": "P-3m1", "property": "relaxed structure and ground state", "method": {"name": "vdW-DF-cx", "program": "VASP 6.6.1", "in_general": "The crystal is relaxed with density functional theory in VASP, a plane-wave PAW code, using vdW-DF-cx, a nonlocal van der Waals functional, with spin. DFT starts from a learned potential's guess (PET-MAD or PET-OMat) where that lies near the starting structure, and from the starting structure too where the guess goes far. A few collinear magnetic orders are tried wherever a moment survives, and the relaxation keeps the starting symmetry unless such an order lowers it. All this is at 0 K, for perfectly ordered crystals, without zero-point energy, spin–orbit coupling or a Hubbard U. VASP gives the energies, forces and stresses, and our own optimiser moves the atoms and the cell, with the stress corrected for the finite cutoff."}, "structure": {"cell": {"a": 3.838, "c": 6.321}, "sites": [["Mg", "1a", 0, 0, 0], ["Br", "2d", "1/3", "2/3", 0.2394]], "relaxed_in": "vdW-DF-cx", "starting_structure": "a calculated one from the Materials Project", "before_relaxation": {"space_group": "P-3m1", "cell": {"a": 3.857, "c": 6.402}, "sites": [["Mg", "1a", 0, 0, 0], ["Br", "2d", "1/3", "2/3", 0.2335]]}}, "values": {"volume_Å3_per_atom": 26.88, "density_g_per_cm3": 3.79, "formation_energy_eV_per_atom": -1.542, "band_gap_eV": 4.34, "least_direct_gap_eV": 4.34, "magnetic_order": "none"}, "measured": ["Measured at an unlisted temperature: a = 3.810 Å and c = 6.260 Å (Wyckoff, Crystal Structures, volume 1, 1963; COD 9009107). The relaxed volume is 2.5% larger. Only the cell is compared, since that entry's coordinates are uncertain."], "notes_on_the_results": {"notes": ["Relaxed MgBr₂: space group P-3m1, 3 atoms in the primitive cell, 26.88 Å³ per atom, 3.79 g/cm³", "Neighbours: Mg has 6 Br at 2.68 Å [MgBr₆ octahedron]. Br has 3 Mg at 2.68 Å. The shortest Mg–Mg distance is 3.84 Å.", "The strongest bonds, judged by their lengths, form layers, and the shortest contact between those is Br–Br at 3.97 Å.", "Formation energy: −1.542 eV per atom, from hcp Mg (space group P6_3/mmc) and solid Br₂ (space group Cmce).", "Magnetism: no moments survive from a start with parallel spins.", "Band gap (vdW-DF-cx): 4.34 eV, direct, at Γ."]}, "run_times": {"this_calculation": ["VASP, vdW-DF-cx single point (3 atoms, 75 k-points, spin-polarised, light settings): 17 s on 16 vCPUs (Intel Xeon).", "The learned potential PET-OMat, finite-difference Hessian to precondition DFT's relaxation, 2 runs (3 atoms): 10 to 11 s each on 4 vCPUs (AMD EPYC).", "VASP, vdW-DF-cx relaxation, 2 runs (3 atoms): 41 s (75 k-points, 5 steps) and 41 s (288 k-points, 3 steps) on 16 vCPUs.", "VASP, vdW-DF-cx single point with band energies (3 atoms, 144 k-points, bands at 129 k-points): 21 s on 16 vCPUs (AMD EPYC).", "Together these used 33 vCPU-minutes."]}}